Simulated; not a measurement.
{"formula": "Mg8ZnGa2", "space_group": "Immm", "property": "electric field gradients and quadrupole couplings", "method": {"name": "r²SCAN", "program": "dft", "known_error": "In our tests on 74 crystals, 83 quadrupole couplings of various elements lay typically 10% from the measured ones, and within 25% four times in five, though small ones can be far off."}, "notes": ["The gradients are for atoms at rest. Vzz is the tensor's principal value of largest size. A coupling is the size of eQVzz/h, for the isotope's tabulated quadrupole moment Q (Stone, IAEA, INDC(NDS)-0833, 2021). A site's number counts its element's sites in the structure's order."], "caution": "Some of these results are doubtful; see the notes after them.", "structure": {"cell": {"a": 4.632, "b": 6.934, "c": 13.79}, "sites": [["Mg", "4g", 0, 0.2769, 0], ["Mg", "4i", 0, 0, 0.1659], ["Mg", "8l", 0, 0.2302, 0.3491], ["Zn", "2b", 0, 0.5, 0.5], ["Ga", "4j", 0.5, 0, 0.319]], "relaxed_in": "r²SCAN", "starting_structure": "a calculated one from the Alexandria database"}, "values": {"sites": {"Mg1": {"Vzz_1e21_V_per_m2": -0.57, "asymmetry": 0.2, "isotope": "25Mg", "quadrupole_coupling_size_MHz": 2.77, "highest_NQR_line_MHz": 0.823}, "Mg2": {"Vzz_1e21_V_per_m2": 0.42, "asymmetry": 0.33, "isotope": "25Mg", "quadrupole_coupling_size_MHz": 2.02, "highest_NQR_line_MHz": 0.595}, "Mg3": {"Vzz_1e21_V_per_m2": 0.98, "asymmetry": 0.32, "isotope": "25Mg", "quadrupole_coupling_size_MHz": 4.7, "highest_NQR_line_MHz": 1.38}, "Zn": {"Vzz_1e21_V_per_m2": -1.48, "asymmetry": 0.76, "isotope": "67Zn", "quadrupole_coupling_size_MHz": 4.37, "highest_NQR_line_MHz": 1.2}, "Ga": {"Vzz_1e21_V_per_m2": -2.47, "asymmetry": 0.84, "Vzz_axis": "along a", "isotope": "69Ga", "quadrupole_coupling_size_MHz": 10.2, "highest_NQR_line_MHz": 5.68}}}, "ground_state": {"method": "r²SCAN", "program": "dft", "energy_above_hull_meV_per_atom": 46, "magnetic_order": "none"}, "notes_on_the_results": {"notes": ["At Ga, a coarser mesh of k-points changes the gradient by 6%.", "By Löwdin's projections, Ga's p orbital along the axis of Vzz holds 1.34 electrons, and the two across it 1.31 each on average. These counts move charge from anions to cations, so they compare only between sites with like neighbours, and to about 0.03 electron. In our tests an imbalance of under 0.2 electron followed the gradient poorly.", "At Mg1, Mg2, Mg3 and Zn, a coarser mesh of k-points may change the gradient by up to a quarter, or by 0.04 × 10²¹ V/m² where it is small.", "Where the asymmetry is near 1, Vzz's sign and axis say little.", "The remaining notes are on the crystal's structure and ground state.", "Another structure of this formula, one from Alexandria in space group C2/m, lies 12 meV per atom below the crystal."]}, "run_times": {"this_property": ["r²SCAN single point with electric field gradients (11 atoms, 960 k-points): 16 s on 16 vCPUs (AMD EPYC).", "r²SCAN single point with electric field gradients (11 atoms, 432 k-points): 25 s on 4 vCPUs (Intel Xeon).", "r²SCAN single point (11 atoms, 432 k-points): 38 s on 4 vCPUs (Intel Xeon).", "Together these used 8.5 vCPU-minutes."]}}